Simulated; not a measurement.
{"material": "amorphous SiO₂/largely crystalline HfO₂ with an oxide layer of 75% Ca and 25% Mg", "family": "dipole layers between amorphous silica and largely crystalline hafnia", "design": {"dopant": "Ca", "codopant": "Mg", "share": 25}, "added_cations_1e14_per_cm2": {"Ca": 5.44, "Mg": 1.81}, "method": "Learned potentials made this structure. NEP89 quenched the two films, and PET-MAD relaxed them, and then, with every mass set to 25 u, melted the middle of the stack at 5000 K, held it at 3200 K for 4.5 ps, cooled it to 1400 K in 9 ps and then to 100 K, and relaxed it. r²SCAN at 500 eV (PAW, Γ point, dipole correction) then relaxed it for up to 12 steps, towards 0.12 eV/Å. Atoms tagged 0 stayed where the potentials put them, and those tagged 2 moved as one body. The undoped stacks' and crystalline oxides' values were calculated beforehand in the DFT code, with the same PAW files. A threshold shift is the vacuum step of a blank, which is the same stack with a layer of HfO₂, less this stack's.", "check_against_measurements": "This method missed its check: for six elements, differences between mean shifts were 0.32 V off, where 0.25 was allowed and predicting no change gives 0.44. That supports a large change's direction, and not its size. The other quantities are unchecked. No measured shift was compared for Ca.", "limits": "There is no silicon channel, gate metal or fixed charge, and the layer was put at the interface by hand. The potentials have no explicit long-range electrostatics. PET-MAD's energies favour large dipoles more than r²SCAN's do, so it probably exaggerates differences between layers. The slab's free faces can set its gap. The melt's height is fixed by an assumed volume for each oxide, which the added thickness mostly repeats.", "note": "This is one small glass. Its step scatters from glass to glass by 0.6 to 1.2 V, depending on the layer, so only the mean of many is a prediction. A state's shares are as the DFT code divides it among the atoms, and another division would give other shares.", "zero_of_the_shifts": "The blank only adds HfO₂ to HfO₂, which should shift nothing, yet its vacuum step lies 0.26 ± 0.05 V from that of the stack with no layer, for an unknown cause. So the zero of these shifts is unsure by about that much, and those from the blank were mostly more negative than the measured ones.", "threshold_shift_of_all_cells_V": {"mean": -0.756, "standard_error": 0.079, "cells": 127, "mean_from_the_stack_with_no_layer": -0.495}, "r2SCAN": {"vacuum_step_hafnia_less_silica_eV": -0.247, "slab_gap_eV": 4.224, "highest_filled_state_shares": {"Si": 0.0, "O": 0.96, "Hf": 0.04, "Mg": 0.0, "Ca": 0.0}, "lowest_empty_state_shares": {"Si": 0.15, "O": 0.65, "Hf": 0.06, "Mg": 0.03, "Ca": 0.12}, "threshold_shift_V": -1.895, "largest_force_left_eV_per_angstrom": 0.112, "dopants": {"Ca": {"effective_coordination_number": 4.35, "oxygen_bond_angstrom": 2.329, "share_of_its_oxygens_on_Si": 0.58, "share_of_its_oxygens_on_Hf": 0.54}, "Mg": {"effective_coordination_number": 4.69, "oxygen_bond_angstrom": 2.052, "share_of_its_oxygens_on_Si": 0.3, "share_of_its_oxygens_on_Hf": 0.8}}, "Si_O_Si_bridges": 42, "oxygens_on_one_Si": 12, "O_O_bonds": 0}, "structure_from_the_learned_potentials": {"cell_angstrom": [10.5, 10.5, 29.0], "elements": "Si Si O O O Si O Si Si O O Si O O Si O O O O O O Si O O Si Si Si Si O O O Si O O O O Si O Si O O O O O Si O O O Si O O Si O Si O O Si O O O Si O Si O O O O O Si O Si O Hf O Hf O O O O O O O O O Hf Hf Hf Hf O O O O O O O Hf Hf Hf O O O O O Hf Hf O O O O Hf O Hf O O O Hf O Hf Hf O Hf O O Hf O O O O Hf Hf Hf O Hf O O O O O Hf O Hf O O O Mg Ca O O Ca Ca O Ca O Mg O O Ca O O Ca", "tags": "1101001110111000010010110100001001100010000000110111110001011111001110111111111111212121212221121122212222212222121221221212122121211121211112221111111111111111", "positions_angstrom": [[7.997, 1.179, 14.99], [5.671, 7.488, 9.735], [6.332, 1.3, 5.443], [2.96, 5.155, 13.322], [5.314, 8.679, 8.65], [4.929, 1.329, 6.296], [6.437, 7.711, 14.898], [8.389, 3.814, 10.801], [1.32, 1.597, 12.177], [9.841, 3.925, 7.17], [7.349, 4.474, 11.848], [8.897, 0.998, 11.946], [1.958, 5.173, 10.041], [1.359, 10.039, 5.689], [8.41, 9.022, 7.637], [3.289, 8.158, 5.87], [5.456, 6.79, 6.666], [9.903, 4.474, 10.996], [3.045, 9.826, 7.882], [9.927, 9.384, 7.208], [4.438, 6.456, 10.267], [8.284, 3.799, 7.631], [4.39, 2.637, 10.874], [8.6, 1.396, 13.476], [10.483, 0.13, 6.334], [10.062, 7.527, 12.699], [7.74, 1.018, 6.217], [6.879, 6.454, 7.36], [4.402, 2.863, 6.376], [0.426, 1.409, 7.205], [1.5, 3.119, 11.643], [3.821, 6.833, 6.649], [3.861, 0.31, 5.606], [4.229, 2.858, 14.012], [4.621, 10.424, 18.356], [8.003, 7.577, 7.032], [0.567, 2.962, 7.596], [3.082, 6.84, 8.127], [0.861, 3.978, 10.445], [7.867, 2.301, 7.204], [8.279, 9.181, 9.229], [9.19, 0.723, 5.463], [6.716, 6.516, 8.98], [3.444, 5.372, 6.022], [4.472, 10.071, 8.656], [1.948, 3.514, 7.022], [5.116, 0.776, 12.614], [4.465, 10.474, 10.204], [2.856, 9.693, 6.252], [9.212, 6.626, 13.774], [8.353, 2.201, 11.031], [3.282, 5.729, 9.278], [6.503, 8.144, 10.993], [3.622, 4.296, 14.63], [8.104, 3.951, 9.223], [0.556, 2.949, 9.214], [3.469, 4.04, 6.972], [10.474, 0.873, 11.591], [7.447, 10.14, 6.999], [6.376, 1.474, 14.85], [4.873, 1.329, 14.185], [2.61, 0.732, 11.698], [2.324, 6.712, 13.332], [4.022, 0.119, 14.802], [3.98, 4.497, 8.477], [5.157, 0.792, 7.83], [3.357, 7.875, 12.993], [8.067, 10.123, 11.657], [4.15, 1.145, 11.298], [7.414, 4.981, 6.936], [8.062, 8.771, 10.776], [9.16, 7.723, 11.317], [7.761, 6.519, 19.427], [7.33, 5.0, 16.292], [7.802, 1.515, 19.38], [9.426, 7.691, 19.925], [4.392, 5.274, 17.64], [7.126, 7.368, 17.697], [6.033, 5.423, 19.569], [8.318, 10.194, 15.549], [5.882, 2.318, 19.909], [4.018, 2.757, 17.918], [2.426, 9.588, 23.549], [9.367, 2.708, 19.965], [2.424, 2.904, 22.023], [0.85, 6.967, 19.325], [5.924, 8.153, 22.029], [9.837, 9.709, 17.15], [4.175, 6.749, 21.543], [7.497, 10.297, 18.392], [9.426, 9.584, 23.554], [7.674, 9.271, 21.736], [2.424, 1.528, 23.496], [0.854, 10.464, 16.202], [2.154, 0.482, 19.119], [4.177, 0.238, 23.12], [0.669, 1.797, 19.389], [5.821, 6.396, 16.299], [2.425, 6.778, 23.498], [0.675, 9.271, 21.733], [0.678, 6.75, 21.542], [8.821, 2.293, 15.818], [0.674, 4.021, 21.73], [5.925, 2.905, 22.023], [7.676, 0.237, 23.122], [2.422, 4.336, 23.55], [7.673, 6.751, 21.542], [9.093, 5.312, 18.639], [4.174, 1.5, 21.539], [7.675, 5.488, 23.122], [0.677, 1.499, 21.538], [9.425, 2.904, 22.023], [0.691, 3.102, 17.798], [5.926, 4.332, 23.552], [10.196, 8.924, 13.477], [4.174, 5.488, 23.124], [7.676, 1.5, 21.539], [6.016, 9.049, 18.246], [0.676, 5.487, 23.121], [9.425, 6.775, 23.496], [8.833, 3.97, 17.196], [4.175, 4.022, 21.735], [2.568, 7.972, 19.819], [9.425, 8.154, 22.027], [5.873, 8.055, 19.926], [4.178, 9.274, 21.732], [9.425, 1.524, 23.492], [2.532, 4.021, 15.773], [2.426, 8.154, 22.026], [3.935, 1.461, 19.407], [0.676, 0.238, 23.119], [0.659, 8.479, 18.044], [4.255, 6.548, 19.332], [2.406, 2.903, 19.897], [5.924, 9.582, 23.557], [9.76, 0.616, 18.602], [9.426, 4.334, 23.55], [1.13, 5.883, 17.538], [2.528, 4.185, 17.954], [4.52, 7.775, 17.497], [0.213, 6.429, 15.882], [5.926, 1.522, 23.49], [7.676, 4.022, 21.733], [5.922, 6.773, 23.498], [8.378, 8.345, 14.724], [8.149, 4.711, 14.074], [0.993, 6.787, 12.356], [1.762, 7.068, 14.831], [2.665, 9.39, 17.692], [5.175, 8.914, 13.432], [7.394, 2.858, 17.989], [5.034, 4.383, 11.864], [4.938, 5.197, 14.883], [5.686, 3.787, 18.422], [9.437, 7.855, 16.254], [9.962, 4.619, 15.559], [0.717, 2.371, 15.621], [2.542, 5.486, 19.51], [1.289, 1.502, 13.751], [1.734, 9.803, 14.175]]}, "structure_after_r2SCAN": {"cell_angstrom": [10.5, 10.5, 29.0], "elements": "Si Si O O O Si O Si Si O O Si O O Si O O O O O O Si O O Si Si Si Si O O O Si O O O O Si O Si O O O O O Si O O O Si O O Si O Si O O Si O O O Si O Si O O O O O Si O Si O Hf O Hf O O O O O O O O O Hf Hf Hf Hf O O O O O O O Hf Hf Hf O O O O O Hf Hf O O O O Hf O Hf O O O Hf O Hf Hf O Hf O O Hf O O O O Hf Hf Hf O Hf O O O O O Hf O Hf O O O Mg Ca O O Ca Ca O Ca O Mg O O Ca O O Ca", "tags": "1101001110111000010010110100001001100010000000110111110001011111001110111111111111212121212221121122212222212222121221221212122121211121211112221111111111111111", "positions_angstrom": [[8.104, 1.299, 14.953], [5.683, 7.497, 9.741], [6.332, 1.3, 5.443], [3.095, 5.272, 13.305], [5.314, 8.679, 8.65], [4.929, 1.329, 6.296], [6.536, 7.869, 14.881], [8.43, 3.795, 10.796], [1.376, 1.63, 12.157], [9.841, 3.925, 7.17], [7.419, 4.435, 11.876], [8.974, 0.994, 11.908], [1.952, 5.194, 10.012], [1.359, 10.039, 5.689], [8.41, 9.022, 7.637], [3.289, 8.158, 5.87], [5.456, 6.79, 6.666], [9.926, 4.486, 10.98], [3.045, 9.826, 7.882], [9.927, 9.384, 7.208], [4.454, 6.462, 10.26], [8.284, 3.799, 7.631], [4.446, 2.68, 10.819], [8.68, 1.421, 13.424], [10.483, 0.13, 6.334], [10.135, 7.574, 12.691], [7.74, 1.018, 6.217], [6.879, 6.454, 7.36], [4.402, 2.863, 6.376], [0.426, 1.409, 7.205], [1.542, 3.154, 11.625], [3.821, 6.833, 6.649], [3.861, 0.31, 5.606], [4.354, 2.978, 13.961], [4.818, 10.604, 18.348], [8.003, 7.577, 7.032], [0.567, 2.962, 7.596], [3.082, 6.84, 8.127], [0.878, 3.993, 10.433], [7.867, 2.301, 7.204], [8.279, 9.181, 9.229], [9.19, 0.723, 5.463], [6.716, 6.516, 8.98], [3.444, 5.372, 6.022], [4.472, 10.071, 8.656], [1.948, 3.514, 7.022], [5.187, 0.862, 12.582], [4.488, 10.494, 10.196], [2.856, 9.693, 6.252], [9.305, 6.698, 13.795], [8.429, 2.18, 10.97], [3.293, 5.734, 9.282], [6.537, 8.145, 10.989], [3.78, 4.43, 14.608], [8.104, 3.951, 9.223], [0.556, 2.949, 9.214], [3.469, 4.04, 6.972], [10.552, 0.879, 11.554], [7.447, 10.14, 6.999], [6.475, 1.563, 14.8], [4.97, 1.432, 14.15], [2.68, 0.784, 11.698], [2.429, 6.817, 13.288], [4.108, 0.236, 14.781], [3.98, 4.497, 8.477], [5.157, 0.792, 7.83], [3.438, 7.984, 12.899], [8.122, 10.126, 11.641], [4.208, 1.196, 11.27], [7.414, 4.981, 6.936], [8.098, 8.765, 10.778], [9.205, 7.728, 11.315], [7.935, 6.717, 19.399], [7.506, 5.155, 16.296], [8.001, 1.67, 19.37], [9.603, 7.886, 19.886], [4.567, 5.445, 17.617], [7.296, 7.53, 17.652], [6.217, 5.608, 19.536], [8.436, 10.337, 15.572], [6.073, 2.519, 19.88], [4.205, 2.925, 17.876], [2.613, 9.779, 23.52], [9.546, 2.904, 19.925], [2.611, 3.095, 21.995], [1.032, 7.15, 19.303], [6.111, 8.344, 22.0], [9.975, 9.852, 17.168], [4.361, 6.94, 21.514], [7.705, 10.43, 18.402], [9.613, 9.775, 23.525], [7.861, 9.462, 21.708], [2.611, 1.719, 23.467], [0.95, 10.622, 16.181], [2.344, 0.681, 19.093], [4.363, 0.43, 23.092], [0.854, 1.982, 19.37], [5.975, 6.533, 16.29], [2.612, 6.969, 23.47], [0.862, 9.462, 21.705], [0.864, 6.942, 21.514], [8.906, 2.498, 15.685], [0.861, 4.212, 21.702], [6.112, 3.096, 21.995], [7.863, 0.428, 23.093], [2.609, 4.527, 23.521], [7.86, 6.942, 21.514], [9.256, 5.499, 18.608], [4.36, 1.691, 21.511], [7.862, 5.679, 23.094], [0.864, 1.69, 21.509], [9.612, 3.095, 21.994], [0.858, 3.27, 17.763], [6.113, 4.524, 23.524], [10.278, 8.994, 13.421], [4.361, 5.679, 23.096], [7.863, 1.691, 21.51], [6.197, 9.222, 18.187], [0.862, 5.678, 23.093], [9.612, 6.966, 23.468], [9.013, 4.117, 17.209], [4.362, 4.213, 21.707], [2.755, 8.158, 19.78], [9.612, 8.345, 21.999], [6.065, 8.253, 19.882], [4.365, 9.465, 21.704], [9.612, 1.715, 23.463], [2.695, 4.16, 15.753], [2.613, 8.345, 21.998], [4.132, 1.647, 19.378], [0.863, 0.43, 23.091], [0.839, 8.654, 18.026], [4.436, 6.73, 19.319], [2.591, 3.1, 19.853], [6.111, 9.773, 23.529], [9.938, 0.813, 18.582], [9.612, 4.525, 23.522], [1.3, 6.056, 17.521], [2.705, 4.355, 17.943], [4.692, 7.945, 17.466], [0.362, 6.564, 15.875], [6.113, 1.713, 23.462], [7.862, 4.213, 21.705], [6.109, 6.964, 23.47], [8.487, 8.455, 14.742], [8.298, 4.731, 14.102], [1.068, 6.83, 12.347], [1.897, 7.202, 14.795], [2.844, 9.571, 17.697], [5.247, 9.022, 13.423], [7.584, 2.971, 17.942], [5.138, 4.382, 11.873], [5.111, 5.306, 14.855], [5.886, 3.951, 18.388], [9.606, 8.001, 16.241], [10.14, 4.75, 15.569], [0.861, 2.515, 15.598], [2.727, 5.672, 19.492], [1.331, 1.562, 13.731], [1.791, 9.884, 14.184]]}, "run_times": ["melt and quench of 2 cells with the learned potential PET-MAD, 64 runs (160 atoms): 1,933 to 5,438 s each on 4 vCPUs (AMD EPYC, Intel Xeon).", "r²SCAN relaxation, 127 runs (160 atoms): 93 to 488 s each on 16 vCPUs (AMD EPYC, Intel Xeon).", "HSE06 single point, 4 runs (160 atoms): 426 to 916 s each on 16 vCPUs (AMD EPYC, Intel Xeon)."]}